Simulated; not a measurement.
{"formula": "CaAu2GaSn", "space_group": "P4/nmm", "property": "electric field gradients and quadrupole couplings", "method": {"name": "r²SCAN", "program": "dft", "known_error": "These runs use's own PAW data, which differ from the ground state's."}, "notes": ["The gradients are for atoms at rest. Vzz is the tensor's principal value of largest size. A coupling is the size of eQVzz/h, for the isotope's tabulated quadrupole moment Q (Stone, IAEA, INDC(NDS)-0833, 2021). A site's number counts its element's sites in the structure's order.", "Spin–orbit coupling is left out, which can move the gradients at and beside Au and Sn. In our tests it moved some heavy elements' by next to nothing, and Bi's in Bi₂Se₃ by over half."], "caution": "Some of these results are doubtful; see the notes after them.", "structure": {"origin_choice": 2, "cell": {"a": 4.503, "c": 10.949}, "sites": [["Ca", "2c", 0.25, 0.25, 0.231], ["Au", "2a", 0.75, 0.25, 0], ["Au", "2c", 0.25, 0.25, 0.658], ["Ga", "2c", 0.25, 0.25, 0.8833], ["Sn", "2b", 0.75, 0.25, 0.5]], "relaxed_in": "r²SCAN", "starting_structure": "a calculated one from the Open Quantum Materials Database"}, "values": {"sites": {"Ca": {"Vzz_1e21_V_per_m2": 0.66, "asymmetry": 0.0, "isotope": "43Ca", "quadrupole_coupling_size_MHz": 0.647, "highest_NQR_line_MHz": 0.139}, "Au1": {"Vzz_1e21_V_per_m2": 7.95, "asymmetry": 0.0, "Vzz_axis": "along c", "isotope": "197Au", "quadrupole_coupling_size_MHz": 105, "highest_NQR_line_MHz": 52.6}, "Au2": {"Vzz_1e21_V_per_m2": -9.12, "asymmetry": 0.0, "Vzz_axis": "along c (towards a neighbouring Ga)", "isotope": "197Au", "quadrupole_coupling_size_MHz": 121, "highest_NQR_line_MHz": 60.3}, "Ga": {"Vzz_1e21_V_per_m2": -2.52, "asymmetry": 0.0, "isotope": "69Ga", "quadrupole_coupling_size_MHz": 10.4, "highest_NQR_line_MHz": 5.21}, "Sn": {"Vzz_1e21_V_per_m2": -10.3, "asymmetry": 0.0}}}, "ground_state": {"method": "r²SCAN", "program": "dft", "energy_above_hull_meV_per_atom": 24, "magnetic_order": "none"}, "notes_on_the_results": {"notes": ["By Löwdin's projections in the DFT code, Au1's d orbitals hold 9.61 electrons, and dxy + dx²−y² − (dxz + dyz)/2 − dz² is −0.01, with z along the axis of Vzz; Au2's d orbitals hold 9.63 electrons, and dxy + dx²−y² − (dxz + dyz)/2 − dz² is +0.03, with z along the axis of Vzz. These counts move charge from anions to cations, so they compare only between sites with like neighbours, and to about 0.03 electron. A positive imbalance makes Vzz more positive, but uneven p orbitals, which aren't counted, often outweigh it.", "The gradient at Au1 and Au2 is less sure than the known error says. Those of linear gold(I) were 11 to 38% too small, and those of square-planar gold(III) up to 1.9 mm/s off, most of all where the measured one is near zero.", "At Ca, Ga and Sn, a coarser mesh of k-points may change the gradient by up to a quarter, or by 0.04 × 10²¹ V/m² where it is small."]}, "run_times": {"this_property": ["r²SCAN single point with electric field gradients (10 atoms, 1,690 k-points): 63 s on 4 vCPUs (Intel Xeon).", "r²SCAN single point with electric field gradients on a coarser k-mesh as a check (10 atoms, 784 k-points): 47 s on 4 vCPUs (Intel Xeon).", "r²SCAN single point (10 atoms, 384 k-points): 27 s on 4 vCPUs (AMD EPYC).", "Together these used 9.1 vCPU-minutes."]}}